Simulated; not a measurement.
{"formula": "Na6Au7Cd16", "space_group": "Fm-3m", "property": "electric field gradients and quadrupole couplings", "method": {"name": "r²SCAN", "program": "dft", "known_error": "These runs use's own PAW data, which differ from the ground state's."}, "notes": ["The gradients are for atoms at rest. Vzz is the tensor's principal value of largest size. A coupling is the size of eQVzz/h, for the isotope's tabulated quadrupole moment Q (Stone, IAEA, INDC(NDS)-0833, 2021). A site's number counts its element's sites in the structure's order.", "Spin–orbit coupling is left out, which can move the gradients at and beside Au. In our tests it moved some heavy elements' by next to nothing, and Bi's in Bi₂Se₃ by over half."], "caution": "Some of these results are doubtful; see the notes after them.", "values": {"sites": {"Na": {"Vzz_1e21_V_per_m2": 0.87, "asymmetry": 0.0, "isotope": "23Na", "quadrupole_coupling_size_MHz": 2.19, "highest_NQR_line_MHz": 1.1}, "Au1": {"Vzz_1e21_V_per_m2": 0.0}, "Au2": {"Vzz_1e21_V_per_m2": -7.23, "asymmetry": 0.07, "Vzz_axis": "along ⟨100⟩", "isotope": "197Au", "quadrupole_coupling_size_MHz": 95.6, "highest_NQR_line_MHz": 47.9}, "Cd1": {"Vzz_1e21_V_per_m2": -5.33, "asymmetry": 0.0}, "Cd2": {"Vzz_1e21_V_per_m2": 15.0, "asymmetry": 0.0}}}, "structure": {"cell": {"a": 13.64}, "sites": [["Na", "24e", 0.2891, 0, 0], ["Au", "4a", 0, 0, 0], ["Au", "24d", 0, 0.25, 0.25], ["Cd", "32f", 0.1191, 0.1191, 0.1191], ["Cd", "32f", 0.3364, 0.3364, 0.3364]], "relaxed_in": "r²SCAN", "starting_structure": "a measured one from the Crystallography Open Database"}, "ground_state": {"method": "r²SCAN", "program": "dft", "energy_above_hull_meV_per_atom": 0, "magnetic_order": "none"}, "notes_on_the_results": {"notes": ["At Au2, a coarser mesh of k-points changes the gradient by 15%.", "By Löwdin's projections in the DFT code, Au2's d orbitals hold 9.82 electrons, and dxy + dx²−y² − (dxz + dyz)/2 − dz² is +0.02, with z along the axis of Vzz. These counts move charge from anions to cations, so they compare only between sites with like neighbours, and to about 0.03 electron. A positive imbalance makes Vzz more positive, but uneven p orbitals, which aren't counted, often outweigh it.", "The gradient at Au2 is less sure than the known error says. Those of linear gold(I) were 11 to 38% too small, and those of square-planar gold(III) up to 1.9 mm/s off, most of all where the measured one is near zero.", "At Na, Cd1 and Cd2, a coarser mesh of k-points may change the gradient by up to a quarter, or by 0.04 × 10²¹ V/m² where it is small."]}, "run_times": {"this_property": ["r²SCAN single point with electric field gradients (29 atoms, 6×6×6 k-mesh): 5.5 min on 4 vCPUs (Intel Xeon).", "r²SCAN single point with electric field gradients on a coarser k-mesh as a check (29 atoms, 5×5×5 k-mesh): 63 s on 4 vCPUs (Intel Xeon).", "r²SCAN single point (29 atoms, 5×5×5 k-mesh): 22 s on 16 vCPUs (Intel Xeon).", "Together these used 32 vCPU-minutes."]}}